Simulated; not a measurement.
{"series": "Exchange of X in Ti(OMe)3X with HF, in the gas", "what_changes": "the ligand X", "about": "These values are gathered from the members' own records, and the series may have further members that aren't given here. A pair of members is compared in the methods that have both. The methods disagree on it if two put it in opposite orders, each by more than any stated margin, and it's otherwise too close to tell if one is within that margin. Signs are counted likewise. A percentage is null where the mean size is within the margin. Agreement between methods doesn't show that they're right.", "quantities": [{"quantity": "the reaction's enthalpy at 298 K, in kJ/mol", "methods_and_checks": ["Single points, in Gaussian bases, on PBE0-D3(BJ) structures, with shared vibrational and spin–orbit terms. CCSD(T) is in a triple-zeta basis, with MP2's correction to quadruple zeta. A member may never have been made. The check that follows covers only the members that are marked as within it. On 30 measured exchange enthalpies (nearly all the mean, per ligand, of replacing all of a centre's halides, methyls or hydrides with HF or water), ωB97M-V is off by a mean of 5 kJ/mol (11%), and passes the marks that were set beforehand."], "members": [{"member": "TiCp(OMe)3 (X = Cp)", "ωB97M-V": -50.5, "PBE0-D3(BJ)": -45.4, "r²SCAN-D4": -52.3, "ωB97M(2)": -38.1, "CCSD(T)": -34.4}, {"member": "Ti(C5Me5)(OMe)3 (X = C5Me5, pentamethylcyclopentadienyl)", "ωB97M-V": -38.8, "PBE0-D3(BJ)": -37.5, "r²SCAN-D4": -47.1, "ωB97M(2)": -25.3, "CCSD(T)": -19.7}, {"member": "Ti(OMe)4 (X = OMe, methoxo)", "ωB97M-V": -49.2, "PBE0-D3(BJ)": -46.1, "r²SCAN-D4": -49.4, "ωB97M(2)": -46.3, "CCSD(T)": -39.6}], "agreement": {"margin": 4.0, "all methods": {"on_each_member's_sign": {"agree": 3, "disagree": 0}, "on_each_pair's_order": {"agree": 1, "disagree": 0, "too_close_to_tell": 2}}, "PBE0-D3(BJ) against ωB97M-V": {"on_each_member's_sign": {"agree": 3, "disagree": 0}, "on_each_pair's_order": {"agree": 2, "disagree": 0, "too_close_to_tell": 1}, "mean_difference": 3.17, "mean_absolute_difference_as_percent_of_the_mean_size": 6.9, "mean_absolute_difference_in_changes_between_members_as_percent_of_their_mean_size": 32.5}, "r²SCAN-D4 against ωB97M-V": {"on_each_member's_sign": {"agree": 3, "disagree": 0}, "on_each_pair's_order": {"agree": 1, "disagree": 0, "too_close_to_tell": 2}, "mean_difference": -3.43, "mean_absolute_difference_as_percent_of_the_mean_size": 7.4, "mean_absolute_difference_in_changes_between_members_as_percent_of_their_mean_size": 69.2}, "ωB97M(2) against ωB97M-V": {"on_each_member's_sign": {"agree": 3, "disagree": 0}, "on_each_pair's_order": {"agree": 2, "disagree": 0, "too_close_to_tell": 1}, "mean_difference": 9.6, "mean_absolute_difference_as_percent_of_the_mean_size": 20.8, "mean_absolute_difference_in_changes_between_members_as_percent_of_their_mean_size": 90.6}, "CCSD(T) against ωB97M-V": {"on_each_member's_sign": {"agree": 3, "disagree": 0}, "on_each_pair's_order": {"agree": 2, "disagree": 0, "too_close_to_tell": 1}, "mean_difference": 14.9, "mean_absolute_difference_as_percent_of_the_mean_size": 32.3, "mean_absolute_difference_in_changes_between_members_as_percent_of_their_mean_size": 81.2}}}, {"quantity": "the saddle point's enthalpy over the separate reactants at 298 K, in kJ/mol", "methods_and_checks": ["Single points, in Gaussian bases, on PBE0-D3(BJ) structures, with shared vibrational and spin–orbit terms. CCSD(T) is in a triple-zeta basis, with MP2's correction to quadruple zeta. A member may never have been made. The check that follows covers only the members that are marked as within it. A check on 9 measured activation energies (of β-hydride elimination from alkyls of B, Al and Ga, and of the decay of SiH4, Si2H6 and GeH4) missed its marks, as only 5 gave a saddle in PBE0. With ωB97M-V added for such saddles, 9 of the same cases give one, and ωB97M-V is off by a mean of 10 kJ/mol (6.3%), and most on Si2H6, whose saddle lies under its products. Its changes between like molecules are 83% off, and too few are clear for a verdict. Any complex of the two reactants isn't calculated here. Where a Lewis acid meets a base such as NH3 or H2O, the barrier from their complex can be higher by 100 kJ/mol or more."], "members": [{"member": "TiCp(OMe)3 (X = Cp)", "ωB97M-V": 48.6, "PBE0-D3(BJ)": 43.0, "r²SCAN-D4": 23.5, "ωB97M(2)": 54.7, "CCSD(T)": 59.8}, {"member": "Ti(C5Me5)(OMe)3 (X = C5Me5, pentamethylcyclopentadienyl)", "ωB97M-V": 78.4, "PBE0-D3(BJ)": 68.7, "r²SCAN-D4": 47.3, "ωB97M(2)": 83.5}, {"member": "Ti(OMe)4 (X = OMe, methoxo)", "note": "The saddle lies below the separate reactants, which first bind to each other.", "ωB97M-V": -29.4, "PBE0-D3(BJ)": -29.4, "r²SCAN-D4": -42.0, "ωB97M(2)": -28.8, "CCSD(T)": -27.6}], "agreement": {"margin": 4.0, "all methods": {"on_each_member's_sign": {"agree": 3, "disagree": 0}, "on_each_pair's_order": {"agree": 3, "disagree": 0}}, "PBE0-D3(BJ) against ωB97M-V": {"on_each_member's_sign": {"agree": 3, "disagree": 0}, "on_each_pair's_order": {"agree": 3, "disagree": 0}, "mean_difference": -5.1, "mean_absolute_difference_as_percent_of_the_mean_size": 9.8, "mean_absolute_difference_in_changes_between_members_as_percent_of_their_mean_size": 9.0}, "r²SCAN-D4 against ωB97M-V": {"on_each_member's_sign": {"agree": 3, "disagree": 0}, "on_each_pair's_order": {"agree": 3, "disagree": 0}, "mean_difference": -22.9, "mean_absolute_difference_as_percent_of_the_mean_size": 44.0, "mean_absolute_difference_in_changes_between_members_as_percent_of_their_mean_size": 17.2}, "ωB97M(2) against ωB97M-V": {"on_each_member's_sign": {"agree": 3, "disagree": 0}, "on_each_pair's_order": {"agree": 3, "disagree": 0}, "mean_difference": 3.93, "mean_absolute_difference_as_percent_of_the_mean_size": 7.5, "mean_absolute_difference_in_changes_between_members_as_percent_of_their_mean_size": 5.1}, "CCSD(T) against ωB97M-V": {"on_each_member's_sign": {"agree": 2, "disagree": 0}, "on_each_pair's_order": {"agree": 1, "disagree": 0}, "mean_difference": 6.5, "mean_absolute_difference_as_percent_of_the_mean_size": 16.7, "mean_absolute_difference_in_changes_between_members_as_percent_of_their_mean_size": 12.1}}}]}